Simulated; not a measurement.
{"formula": "CsFeScS3", "space_group": "Cmcm", "property": "refractive index and optical absorption", "method": {"name": "r²SCAN by independent particles, moved to HSE06's gap, without excitons, local fields, phonons or spin–orbit coupling", "program": "dft", "known_error": "Our tests don't cover a spectrum that fails its checks."}, "notes": ["Optical spectrum by independent particles, in the DFT code with r²SCAN, without excitons, local fields, phonons or spin–orbit coupling. Every transition is moved up by 1.75 eV, which makes the least direct gap 1.81 eV, as in HSE06. That is also its band gap.", "HSE06 can open a false gap in a magnetic chalcogenide, pnictide or intermetallic compound of V, Cr, Fe, Co or Ni that is really a metal, or make a real gap far too wide: in one of our tests three times the measured one.", "The remaining notes are on the crystal's structure and ground state.", "r²SCAN's large moments can open a gap in a chalcogenide or pnictide of Fe, Co or Ni that is really a metal, as FeSe is, though a real gap may also be over twice as wide.", "r²SCAN can choose the wrong magnetic order, or give one to a crystal that really has none.", "r²SCAN puts the magnetic metals Cr, Fe and Co too low in energy beside many of their compounds, so this crystal's energy above the hull may be too high."], "caution": "Some of these results are doubtful; see the notes after them.", "values": {"refractive_index_at_589_nm": null, "onset_of_direct_absorption_at_1_per_μm_eV": null}, "structure": {"cell": {"a": 3.85, "b": 15.614, "c": 9.977}, "sites": [["Cs", "4c", 0, 0.2576, 0.25], ["Fe", "4c", 0, 0.5291, 0.25], ["Sc", "4a", 0, 0, 0], ["S", "4c", 0, 0.9459, 0.25], ["S", "8f", 0, 0.3924, 0.5566]], "relaxed_in": "r²SCAN", "starting_structure": "a calculated one from the Open Quantum Materials Database"}, "ground_state": {"method": "r²SCAN", "program": "dft", "energy_above_hull_meV_per_atom": 22, "magnetic_order": "antiferromagnetic"}, "notes_on_the_results": {"notes": ["The unshifted direct gap is under 0.15 eV. The dipoles grow as one over that gap, and a shift doesn't shrink them, so the absorption near the edge can be far too high. So none of the figures in these notes is given as a value.", "The transition across r²SCAN's least direct gap is weak: its Kane energy 2|p|²/m is 0.12 eV, as a mean over polarisations (0.37 along a, 0.00 along b and 0.00 along c). The first one at that point whose mean Kane energy is 1 eV or more lies 2.66 eV higher. But absorption is strong just above that gap, from transitions at other k-points, so this one doesn't describe the edge, which is given no Kane energy.", "Averaged over polarisations, absorption reaches 1 per μm (10⁴ cm⁻¹) at 1.81 eV, which is at the band gap of 1.81 eV, and 10 per μm at 1.81 eV. At 589 nm (2.10 eV) it is 19 per μm.", "Some polarisation reaches 1 per μm at 1.81 eV, and at 2.64 eV all of them do, a spread of 0.83 eV. By axis, it is first reached at 1.81 eV along a, 2.64 eV along b and 1.83 eV along c.", "Up to 9 eV, the mean ε₂, smoothed by 0.1 eV, has 5 peaks, of which the lowest in energy and the most prominent are 8.2 at 1.9 eV, 6.2 at 2.4 eV, 5.6 at 5.3 eV and 5.2 at 7.2 eV.", "With the ions held, the mean permittivity is 6.47 in the static limit, for a long-wave index of 2.54 and a birefringence of 0.732. At 589 nm the mean refractive index is 2.40 (1.30 along a, 2.14 along b and 3.74 along c), with a birefringence of 2.449. That photon's energy lies above the direct gap, so the index there is the real part of a complex one, and can change fast with the wavelength. The mean index doesn't rise from 656 nm to 486, where it is 3.30 and 1.19, so it has no Abbe number.", "Sunlight (AM1.5G) offers 19.4 mA/cm² above the band gap of 1.81 eV, of which a film 500 nm thick on a mirror, with no reflection at its front, absorbs 19.4. With only the radiative loss of a perfect absorber with that gap, the film's efficiency would be 27.0%.", "The shift exceeds the gap that it corrects, so the strength of the absorption near the edge is uncertain. In a magnet one shift for all transitions is crude, and those within an ion's own shell, which colour many such crystals, are missing."]}, "run_times": {"this_property": ["HSE06 single point with band energies (24 atoms, 20 k-points, bands at 8 k-points, spin-polarised): 60 s on 32 vCPUs (Intel Xeon).", "r²SCAN single point with independent-particle optics (24 atoms, 150 k-points, 75-point k-mesh for the optics, 257 bands, k·p interpolation between the k-points, spin-polarised): 3.7 min on 16 vCPUs (Intel Xeon).", "r²SCAN single point with independent-particle optics (24 atoms, 150 k-points, 1 k-point for the optics, 70 empty bands, spin-polarised): 98 s on 16 vCPUs (Intel Xeon).", "Together these used 2.0 vCPU-hours."]}}